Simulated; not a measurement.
{"formula": "Ta3Fe8In", "space_group": "P3m1", "property": "Bader charges", "method": {"name": "r²SCAN, with Bader's analysis of the density", "program": "our DFT code", "known_error": "In our tests on over 100 crystals, our DFT code's and VASP's mean charges of an element differed by 0.01 e in the median, and by about 0.3 e at most, in perchlorates, where our DFT code's match a calculation with all the electrons."}, "notes": ["Sites are numbered by element in the order of the structure's list, and are given only where an element's atoms differ by 0.05 e or more.", "A Bader charge is not an oxidation state: in a salt it's usually smaller, and in an alloy it also counts how the atoms share the space.", "Our own script averages the atoms' charges, and gives any maximum of the density on a bond between two like atoms of a non-metal or metalloid to those atoms.", "Electrons between the atoms, as in an electride, count as an atom's unless the density has a maximum there.", "The values leave out spin–orbit coupling.", "The remaining notes are on the crystal's structure and ground state.", "r²SCAN puts the magnetic metals Cr, Fe and Co too low in energy beside many of their compounds, so one that has been made can seem unstable, most of all where that element is among its competing phases.", "r²SCAN can give a metal moments that are too large, or that the real one lacks, and can choose the wrong order."], "structure": {"cell": {"a": 4.878, "c": 7.935}, "sites": [["Ta", "1a", 0, 0, 0], ["Ta", "1a", 0, 0, 0.3765], ["Ta", "1b", "1/3", "2/3", 0.4952], ["Fe", "1c", "2/3", "1/3", 0.4353], ["Fe", "1c", "2/3", "1/3", 0.9362], ["Fe", "3d", 0.4976, 0.5024, 0.1898], ["Fe", "3d", 0.8351, 0.1649, 0.6821], ["In", "1b", "1/3", "2/3", 0.8745]], "relaxed_in": "r²SCAN", "starting_structure": "a calculated one, made by putting other elements into a structure from the Materials Project or the Crystallography Open Database and relaxing it with the learned potential PET-OMat"}, "values": {"mean_charges_e": {"Ta": 0.88, "Fe": -0.35, "In": 0.13}, "charges_of_unlike_sites_e": {"Fe1": -0.36, "Fe2": -0.3, "Fe3": -0.38, "Fe4": -0.32}, "mean_basin_volumes_Å3": {"Ta": 15.3, "Fe": 12.6, "In": 16.6}}, "ground_state": {"method": "r²SCAN", "program": "our DFT code", "energy_above_hull_meV_per_atom": 23, "magnetic_order": "ferrimagnetic"}, "run_times": {"this_property": ["Our DFT code, r²SCAN single point with Bader charges (12 atoms, 800 k-points, spin-polarised): 64 s on 16 vCPUs (AMD EPYC)."]}}